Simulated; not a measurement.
{"formula": "BaZn2Si2O7", "space_group": "Cmcm", "property": "elastic stiffness", "method": {"name": "r²SCAN, from the stresses under strains of about 1% with the atoms relaxed, at 0 K", "program": "dft", "known_error": "In our tests of r²SCAN on semiconductors and insulators without moments, the bulk modulus was typically 6% from the measured one (167 crystals), and the shear modulus 4%, mostly too high (57)."}, "notes": ["The constants are the independent ones, in Voigt's notation, with x along a and y in the plane of a and b.", "The first three moduli are a polycrystal's, as Hill's means of Reuss's and Voigt's bounds, and they give the sound speeds and the Debye temperature. The hydrostatic bulk modulus is a single crystal's, in the limit of zero pressure. The minimum conductivity is Cahill's estimate of what vibrations alone would carry in the same solid fully disordered, at high temperature, and isn't the crystal's.", "An elastically stable crystal can still have unstable vibrations.", "The remaining notes are on the crystal's structure and ground state.", "The gap in r²SCAN is typically 20 to 30% too narrow, by our tests."], "structure": {"cell": {"a": 12.96, "b": 7.838, "c": 6.625}, "sites": [["Ba", "4c", 0, 0.2335, 0.25], ["Zn", "8e", 0.2747, 0, 0], ["Si", "8g", 0.1187, 0.7962, 0.25], ["O", "4c", 0, 0.881, 0.25], ["O", "8g", 0.1929, 0.9663, 0.25], ["O", "16h", 0.1317, 0.3104, 0.5445]], "relaxed_in": "r²SCAN", "starting_structure": "a calculated one from the Materials Project"}, "values": {"bulk_modulus_GPa": 96.9, "shear_modulus_GPa": 29.7, "young_modulus_GPa": 80.9, "poisson_ratio": 0.36, "elastically_stable": true, "elastic_constants_GPa": {"C11": 181, "C12": 81.2, "C13": 93.8, "C22": 91.8, "C23": 83.3, "C33": 142, "C44": 29.0, "C55": 53.9, "C66": 27.9}, "density_g_per_cm3": 4.31, "hydrostatic_bulk_modulus_GPa": 90.2, "bulk_modulus_bounds_GPa": [90.2, 104], "shear_modulus_bounds_GPa": [26.9, 32.6], "universal_anisotropy_index": 1.2, "bulk_over_shear_modulus": 3.26, "young_moduli_along_x_y_z_GPa": [103, 37.2, 62.8], "linear_compressibilities_along_x_y_z_per_TPa": [0.85, 9.11, 1.14], "longitudinal_sound_speed_km_per_s": 5.63, "transverse_sound_speed_km_per_s": 2.63, "mean_sound_speed_km_per_s": 2.96, "debye_temperature_K": 365, "minimum_lattice_thermal_conductivity_W_per_m_K": 1.0}, "ground_state": {"method": "r²SCAN", "program": "dft", "energy_above_hull_meV_per_atom": 0, "magnetic_order": "none"}, "notes_on_the_results": {"notes": ["The remaining notes are on the crystal's structure and ground state.", "The crystal's relaxation began in space group Cmc2_1 with 24 atoms in the primitive cell, and ended within 0.03 Å of the higher symmetry of space group Cmcm."]}, "run_times": {"this_property": ["r²SCAN relaxation in a fixed cell for the elastic constants, 7 runs (24 atoms, 72 k-points): from 9 s (1 step) to 39 s (5 steps) on 16 vCPUs, summing to 2.6 min."]}}